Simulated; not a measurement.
{"formula": "NbMn3Rh4", "space_group": "P4/mmm", "property": "relaxed structure and formation energy", "method": {"name": "r²SCAN", "program": "dft", "known_error": "On magnetic metals in our tests, it missed measured formation enthalpies by 0.08 eV per atom and volumes by 2% on average. Its competing phases and elements may have used any of our builds. Put on one zero, their energies agreed within 0.13 meV per atom in nine of ten, but about one magnetic run in fifty ended in another state."}, "notes": ["A learned potential took the relaxation's first steps, and DFT finished it. No distortion of lower symmetry was looked for, except any that an order of spins or orbitals brings, so the crystal may be unstable against one.", "The hull is built from a list of measured and predicted phases of these elements, in the same method. Most of those were relaxed by a learned potential and then loosely by DFT, which in a few left the potential's cell as it was.", "In our tests the cohesive energies of 22 transition metals missed by 0.4 eV per atom on average, and a compound carries its elements' errors in proportion.", "The states at the Fermi level are averaged over about 0.1 eV.", "A label such as Mn1 counts that element's sites, in the structure's order.", "The formation energy is relative to bcc Nb, antiferromagnetic δ-Mn (lower in r²SCAN than its usual form) and fcc Rh.", "Our list of phases has no other structure of this formula, so none was compared.", "r²SCAN can give a metal moments that are too large, or that the real one lacks, and can choose the wrong order.", "r²SCAN's large moments on Mn made several metals' volumes over 5% too large in our tests."], "values": {"formation_energy_eV_per_atom": -0.529, "energy_above_hull_meV_per_atom": 0, "cohesive_energy_eV_per_atom": 5.26, "band_gap_eV": 0.0, "states_at_fermi_level_per_eV_per_atom": 0.25, "unenhanced_sommerfeld_coefficient_mJ_per_K2_per_mol_of_atoms": 0.59, "density_g_per_cm3": 9.52, "volume_Å3_per_atom": 14.6, "magnetic_order": "ferromagnetic", "kind_of_order_is_decided_in_this_method": true, "net_moment_μB_per_formula_unit": 14.19, "dimensions_of_bonding": 3, "is_polar": false, "nearest_neighbours_Å": {"Mn–Rh": 2.66, "Nb–Rh": 2.66}, "neighbours": {"Nb": "8 Rh at 2.66 Å and 6 Mn (4 at 3.07 and 2 at 3.09 Å)", "Mn1": "8 Rh at 2.67 Å, 4 Mn at 3.07 Å and 2 Nb at 3.09 Å", "Mn2": "8 Rh at 2.66 Å, 4 Nb at 3.07 Å and 2 Mn at 3.09 Å", "Mn3": "8 Rh at 2.67 Å and 6 Mn (4 at 3.07 and 2 at 3.09 Å)", "Rh": "2 Nb at 2.66 Å, 6 Mn (2 at 2.66 and 4 at 2.67 Å) and 6 Rh (4 at 3.07, 1 at 3.08 and 1 at 3.10 Å)"}, "lowest_mixture_of_other_formulas": [{"formula": "Mn2Rh", "space_group": "Cmcm", "share_of_atoms": 0.562, "formation_energy_eV_per_atom": -0.39, "structure_is_from": "Alexandria"}, {"formula": "NbRh3", "space_group": "P6_3/mmc", "share_of_atoms": 0.4, "formation_energy_eV_per_atom": -0.582, "structure_is_from": "the Materials Project"}, {"formula": "Nb2Rh", "space_group": "P4_2/mnm", "share_of_atoms": 0.037, "formation_energy_eV_per_atom": -0.365, "structure_is_from": "Alexandria"}], "energy_above_that_mixture_meV_per_atom": -64}, "structure": {"cell": {"a": 4.348, "c": 6.177}, "sites": [["Nb", "1a", 0, 0, 0], ["Mn", "1b", 0, 0, 0.5], ["Mn", "1c", 0.5, 0.5, 0], ["Mn", "1d", 0.5, 0.5, 0.5], ["Rh", "4i", 0, 0.5, 0.2494]], "relaxed_in": "r²SCAN", "before_relaxation": {"source": "a calculated one from the Alexandria database", "space_group": "P4/mmm", "cell": {"a": 4.383, "c": 6.169}, "sites": [["Nb", "1a", 0, 0, 0], ["Mn", "1b", 0, 0, 0.5], ["Mn", "1c", 0.5, 0.5, 0], ["Mn", "1d", 0.5, 0.5, 0.5], ["Rh", "4i", 0, 0.5, 0.2517]]}}, "notes_on_the_results": {"notes": ["Its electrons could fill whole bands, but these overlap the next by at least 1.00 eV."]}, "run_times": {"relaxation_and_ground_state": ["The learned potential PET-OMat, first guess at the structure, which DFT may not use (8 atoms): 9 s on 4 vCPUs (AMD EPYC).", "r²SCAN single point, 12 runs (spin-polarised): from 10 s (8 atoms, 512 k-points, light settings) to 39 s (16 atoms, 196 k-points, light settings) on 4 vCPUs, summing to 3.5 min.", "r²SCAN single point, 8 runs (spin-polarised): from 10 s (16 atoms, 200 k-points, light settings) to 44 s (32 atoms, 128 k-points, light settings) on 16 vCPUs (AMD EPYC), summing to 2.9 min.", "r²SCAN relaxation, 5 runs (spin-polarised): from 8 s (8 atoms, 360 k-points, 5 steps) to 41 s (16 atoms, 384 k-points, 4 steps) on 16 vCPUs, summing to 1.9 min.", "r²SCAN single point with band energies (8 atoms, 720 k-points, bands at 186 k-points, spin-polarised): 14 s on 16 vCPUs (AMD EPYC).", "Together these used 96 vCPU-minutes."]}}